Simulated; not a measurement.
{"formula": "Y2Rh3PtGe4", "space_group": "P-4m2", "property": "orbital make-up of the electronic states", "method": {"name": "r²SCAN, with Löwdin's projections of the states", "program": "our DFT code", "known_error": "In our tests on 61 crystals, our DFT code and VASP agreed within 0.05 eV on a centre and 1 point on a share nine times in ten, but another choice of orbitals often changes a share by 10 to 60% of itself, and typically moves a centre by 0.1 eV, or by 0.3 for an early metal's d and 0.7 for a metal's p."}, "notes": ["Our DFT code projects the states on free atoms' orbitals, made orthogonal by Löwdin's method, and our own script averages over energy, so counts and shares are approximate.", "A shell's centre is the mean energy of the middle 80% of its filled states, over all its element's atoms, and its marks are the means around their 10% and 90% points. Its count includes its share of the bonds, so a formally empty shell has one too.", "Energies are from the Fermi level, and states are counted down to −12 eV, or −17 for Y 4d, Ge 4s and Ge 4p. A shell may have gaps between its marks, so its centre is a mean and needn't be a level. Weight in a distant band can pull a mark far out, and the centre too.", "Densities of states are of both spins, and are converged to about 5%, except beside narrow peaks and in dips. Those at the Fermi level are averaged over about 0.1 eV, so beside a steep edge they take in its tail.", "The rest of the states lies in shells that aren't named, such as most elements' outer s, or in no orbital, as between the atoms. Most metals' empty p shells aren't projected on, so their neighbours' counts and shares take in part of that weight.", "The d shell of Y is wide enough to take in part of the neighbours' states, so its weight in the filled states and at the Fermi level can be too high.", "These states are calculated without spin–orbit coupling, which would split Pt 5d."], "values": {"filled_shells": {"Y 4d": {"electrons_per_atom": 2.0, "centre_eV": -2.64, "lower_mark_eV": -8.0, "upper_mark_eV": -0.3}, "Rh 4d": {"electrons_per_atom": 8.4, "centre_eV": -2.96, "lower_mark_eV": -5.2, "upper_mark_eV": -1.3}, "Pt 5d": {"electrons_per_atom": 8.9, "centre_eV": -4.16, "lower_mark_eV": -5.9, "upper_mark_eV": -2.2}, "Ge 4s": {"electrons_per_atom": 1.3, "centre_eV": -9.49, "lower_mark_eV": -11.0, "upper_mark_eV": -4.3}, "Ge 4p": {"electrons_per_atom": 2.8, "centre_eV": -3.83, "lower_mark_eV": -6.5, "upper_mark_eV": -0.7}}, "states_at_the_fermi_level_per_eV_per_atom": 0.37, "mean_states_per_eV_per_atom_in_ranges_from_the_fermi_level": {"−1.5 to 0 eV": 0.52, "−0.3 to 0 eV": 0.49, "0 to 0.3 eV": 0.42, "0 to 1.5 eV": 0.42}, "shares_at_the_fermi_level_percent": {"Rh 4d": 29, "Ge 4p": 29, "Y 4d": 28, "Pt 5d": 6, "Ge 4s": 2, "the rest": 5}, "states_at_the_fermi_level_per_eV_per_atom_of_its_element": {"Y 4d": 0.53, "Rh 4d": 0.37, "Pt 5d": 0.23, "Ge 4s": 0.019, "Ge 4p": 0.27}}, "structure": {"cell": {"a": 4.159, "c": 10.208}, "sites": [["Y", "2g", 0, 0.5, 0.2582], ["Rh", "1a", 0, 0, 0], ["Rh", "2g", 0, 0.5, 0.6281], ["Pt", "1b", 0.5, 0.5, 0], ["Ge", "1c", 0.5, 0.5, 0.5], ["Ge", "1d", 0, 0, 0.5], ["Ge", "2g", 0, 0.5, 0.8618]], "relaxed_in": "r²SCAN", "starting_structure": "a calculated one from the Alexandria database"}, "ground_state": {"method": "r²SCAN", "program": "our DFT code", "energy_above_hull_meV_per_atom": 51, "magnetic_order": "none"}, "notes_on_the_results": {"notes": ["Within 1.5 eV of the Fermi level the density of states, per eV and atom and averaged over about 0.1 eV, is highest (0.65) at −0.40 eV. Within 1.5 eV of the Fermi level it is lowest (0.30) at +0.95 eV."]}, "run_times": {"this_property": ["Our DFT code, r²SCAN single point with density of states (10 atoms, 324 k-points, 1,792-point k-mesh for the density of states): 36 s on 16 vCPUs (AMD EPYC)."]}}